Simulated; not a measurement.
{"formula": "LiLaIn2Cl6", "space_group": "C2/m", "property": "band gap", "method": {"name": "HSE06, without phonons or spin–orbit coupling, but for the values that name the coupling", "program": "dft", "known_error": "In our tests on 31 oxides and halides of Zn, Cd, Ga, In, Ge, Sn or Sb, HSE06's gap was nearly always narrower than the measured one, by 0.55 eV on average."}, "notes": ["Coordinates of k are in the reciprocal axes of the conventional cell."], "structure": {"cell": {"a": 12.44, "b": 7.218, "c": 7.567, "beta": 125.14}, "sites": [["Li", "2a", 0, 0, 0], ["La", "2d", 0, 0.5, 0.5], ["In", "4i", 0.2644, 0, 0.7894], ["Cl", "4i", 0.2359, 0, 0.3267], ["Cl", "8j", 0.0555, 0.244, 0.8178]], "relaxed_in": "r²SCAN+rVV10", "starting_structure": "a calculated one from the Alexandria database"}, "values": {"band_gap_eV": 3.77, "gap_type": "indirect", "valence_top_at": "zone-boundary point k = (0.5, 0.5, −0.5)", "conduction_bottom_at": "zone-boundary point k = (1, 0, 0)", "least_direct_gap_eV": 3.89, "least_direct_gap_at": "zone-boundary point k = (1, 0, 0)", "band_gap_with_spin_orbit_eV": 3.75}, "ground_state": {"method": "r²SCAN+rVV10", "program": "dft", "energy_above_hull_meV_per_atom": 77, "band_gap_eV": 3.19, "magnetic_order": "none"}, "notes_on_the_results": {"notes": ["The gap with spin–orbit coupling is HSE06's, less the 0.02 eV that the coupling takes from the gap in r²SCAN on this structure."]}, "run_times": {"this_property": ["HSE06 single point with band energies (10 atoms, 3×3×3 k-mesh, bands at 5 k-points): 11 s on 16 vCPUs (Intel Xeon).", "r²SCAN single point, 2 runs (10 atoms): 7 s (36 k-points) and 12 s (144 k-points) on 4 vCPUs (Intel Xeon).", "r²SCAN single point with band energies (10 atoms, 36 k-points, bands at 78 k-points): 9 s on 16 vCPUs (Intel Xeon).", "r²SCAN single point with band energies (10 atoms, 36 k-points, bands at 12 k-points): 10 s on 4 vCPUs (Intel Xeon).", "r²SCAN+SOC single point with band energies (10 atoms, 36 k-points, with a search for the band edges over many further k-points): 19 s on 16 vCPUs (Intel Xeon).", "Together these used 12 vCPU-minutes.", "Of these, the runs added for a study of the band edges with spin–orbit coupling (methods run: r²SCAN, r²SCAN+SOC) used 9.4 vCPU-minutes.", "A calculation may also rest on runs that weren't added for it."]}}